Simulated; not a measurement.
{"formula": "PbNb3S6", "space_group": "P6_3/mcm", "property": "Seebeck coefficient against doping and temperature", "of": {"carriers": "holes"}, "method": {"name": "Boltzmann equation at a constant relaxation time, on r²SCAN's bands with spin–orbit coupling", "program": "The DFT code and BoltzTraP2 26.3.1", "known_error": "In our tests on six undoped semimetals at 300 K, it had the wrong sign in four, and missed the measured coefficients by 9 to 177 μV/K. In later tests with the DFT code on ScAs and WSi₂, whose bands overlap by over 1 eV, it had the right signs, and missed their small coefficients by up to 7 μV/K. Our only test on a doped crystal whose bands overlap by over 0.1 eV in r²SCAN was Cu₃SbSe₄, which is really a semiconductor, and there it missed measured coefficients by up to 340 μV/K. Our checks add no k-points between the lines that a note describes, so a value can occasionally be off by several times what they show, above all where many bands cross near an edge, as in a supercell."}, "notes": ["Each mass is that of one parabolic band with as many holes and the same conductivity or Seebeck coefficient. Those are of the holes alone, and count the undoped crystal's own among them.", "While one sign of carrier conducts, the coefficient depends on how the relaxation time changes with energy, and not on its length. The second set of values has scattering in proportion to the density of states, which in doped crystals missed measurements by more, nearly always falling short, and sometimes had the wrong sign. Among undoped semimetals it had the measured sign in CoSi, NbP, NbAs, TaAs and ScAs, but on r²SCAN's bands not in Fe₂VAl.", "Doping only moves the Fermi level in the static crystal's bands, which is crude at 10²¹ per cm³. Phonon drag and polarons are left out, and whether the crystal can be so doped or so heated isn't calculated."], "caution": "Some of these results are doubtful; see the notes after them.", "values": {"net_doping_per_cm3": [1e+18, 1e+19, 1e+20, 1e+21], "seebeck_coefficient_microvolt_per_K": {"300 K": [14, 14, 14, 11], "600 K": [29, 29, 28, 22], "900 K": [41, 40, 40, 31]}, "seebeck_coefficient_with_scattering_by_density_of_states_microvolt_per_K": {"300 K": [2, 2, 2, -2], "600 K": [2, 2, 1, -4], "900 K": [0, -1, -1, -7]}, "seebeck_coefficient_by_axis_microvolt_per_K": {"a": {"300 K": [14, 14, 14, 11], "600 K": [29, 28, 28, 21], "900 K": [40, 40, 39, 30]}, "c": {"300 K": [15, 15, 14, 14], "600 K": [32, 32, 32, 30], "900 K": [56, 56, 56, 55]}}, "conductivity_over_relaxation_time_1e18_per_ohm_m_s": {"300 K": [93, 93, 94, 100], "600 K": [90, 91, 92, 100], "900 K": [87, 87, 88, 98]}, "conductivity_over_relaxation_time_by_axis_1e18_per_ohm_m_s": {"a": {"300 K": [140, 140, 140, 150], "600 K": [130, 130, 130, 150], "900 K": [130, 130, 130, 140]}, "c": {"300 K": [5.3, 5.3, 5.4, 6.1], "600 K": [5.3, 5.3, 5.4, 6.1], "900 K": [5.2, 5.2, 5.3, 6.1]}}, "undoped_seebeck_coefficient_microvolt_per_K": {"300 K": 14, "600 K": 29, "900 K": 41}, "undoped_seebeck_coefficient_with_scattering_by_density_of_states_microvolt_per_K": {"300 K": 2, "600 K": 2, "900 K": 0}, "undoped_seebeck_coefficient_by_axis_microvolt_per_K": {"a": {"300 K": 14, "600 K": 29, "900 K": 40}, "c": {"300 K": 15, "600 K": 32, "900 K": 56}}, "undoped_conductivity_over_relaxation_time_1e18_per_ohm_m_s": {"300 K": 93, "600 K": 90, "900 K": 87}, "undoped_conductivity_over_relaxation_time_by_axis_1e18_per_ohm_m_s": {"a": {"300 K": 140, "600 K": 130, "900 K": 130}, "c": {"300 K": 5.3, "600 K": 5.3, "900 K": 5.2}}, "undoped_carriers_of_each_sign_per_cm3": {"300 K": 2.7e+21, "600 K": 2.8e+21, "900 K": 2.8e+21}, "fermi_level_below_the_valence_band_top_eV": {"300 K": [0.71, 0.71, 0.71, 0.78], "600 K": [0.7, 0.7, 0.71, 0.77], "900 K": [0.69, 0.69, 0.7, 0.76]}, "conductivity_mass_in_electron_masses": {"300 K": [1.2, 1.2, 1.2, 1.3], "600 K": [1.3, 1.3, 1.3, 1.4], "900 K": [1.3, 1.3, 1.3, 1.4]}, "seebeck_mass_in_electron_masses": {"300 K": [1.1, 1.1, 1.1, 1.0], "600 K": [1.1, 1.1, 1.1, 1.0], "900 K": [1.1, 1.1, 1.1, 0.99]}, "highest_power_factor_over_relaxation_time_1e10_W_per_m_K2_s": {"300 K": 1.9, "600 K": 7.4, "900 K": 14}, "doping_at_that_power_factor_per_cm3": {"300 K": 1e+17, "600 K": 1e+17, "900 K": 1e+17}, "seebeck_coefficient_at_that_power_factor_microvolt_per_K": {"300 K": 14, "600 K": 29, "900 K": 41}, "overlap_of_these_bands_eV": 1.35}, "structure": {"cell": {"a": 5.842, "c": 14.881}, "sites": [["Pb", "2b", 0, 0, 0], ["Nb", "2a", 0, 0, 0.25], ["Nb", "4c", "1/3", "2/3", 0.25], ["S", "12k", 0.3359, 0, 0.1462]], "relaxed_in": "r²SCAN", "starting_structure": "a calculated one from the Materials Project"}, "ground_state": {"method": "r²SCAN", "program": "dft", "energy_above_hull_meV_per_atom": 0, "magnetic_order": "none"}, "notes_on_the_results": {"notes": ["The undoped crystal's own electrons and holes change the coefficient by 10 μV/K or more up to 10²¹ per cm³ at 300 K, up to 10²¹ at 600 K and up to 10²¹ at 900 K, and the second set's often at heavier doping and lower temperature too. Those values hang on the overlap, and on giving electrons and holes the same relaxation time. r²SCAN can close a real gap. HSE06 gives these bands no gap.", "The bands have an overlap of 1.35 eV, against an overlap of 1.35 eV without spin–orbit coupling. A narrow gap or an overlap can change much with the method, and these results with it.", "The sums count the calculated bands' states within 1.2 eV of the band edges, with BoltzTraP2's limit on the Fermi function's argument (fd._FD_XMAX) set to 60. For the second set, our script finds the mean squared velocity at each energy in bins of 0.005 meV, on up to eight randomly shifted k-meshes.", "BoltzTraP2 interpolated the bands from 588 k-points that symmetry leaves distinct, and misses further points in and around the overlap by about 1 meV. The crystal's lattice planes lie up to 14.9 Å apart, so each k-point near a band edge was put on a line of 12 across the zone, at right angles to those planes. As a check, the sums were repeated with lines of half as many, and with a Fourier series that is smoother from one line to the next, and on a coarser mesh of the interpolated bands, each time with other random shifts. That changes the given tables of Seebeck coefficients and conductivities by 2% or less, with a coefficient's size taken as at least 86 μV/K and at most 500.", "If the real crystal has a gap, even HSE06 may leave it too narrow or closed, since the structure was relaxed without one, which can move the bonds that set it.", "The undoped values hang on the overlap, and the coefficient above all on the assumption that electrons and holes have the same relaxation time.", "The values without an axis are for grains of all orientations side by side. It can conduct under 5% as well along c as it does at best, so the coefficient there is of little use, and a few carriers of the other sign can set it.", "The highest power factor is sought among the dopings of 10¹⁷ to 10²¹ per cm³ that give the coefficient the carriers' own sign, and leave the Fermi level within 0.5 eV of the overlap. At 300, 600 and 900 K it is still rising at one of those limits. At 300, 600 and 900 K its coefficient is under 100 μV/K in size, so the carriers' own conduction of heat would leave a poor thermoelectric."]}, "run_times": {"this_property": ["r²SCAN+SOC single point with band energies, 4 runs (20 atoms, 147 k-points): from 20 s (bands at 12 k-points) to 2.0 min (bands at 189 k-points) on 16 vCPUs (Intel Xeon), summing to 4.7 min.", "r²SCAN+SOC single point with band energies, 2 runs (20 atoms, 147 k-points): 3.6 min (bands at 149 k-points) and 4.3 min (bands at 148 k-points) on 16 vCPUs (Intel Xeon).", "BoltzTraP2, band interpolation and Boltzmann transport, 4 runs (20 atoms, 12 bands): from 25 s to 59 s (both of those: 588 irreducible k-points) on 4 vCPUs (AMD EPYC), summing to 2.8 min.", "Together these used 3.6 vCPU-hours."]}}